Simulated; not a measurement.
{"formula": "Ca3Ni7C2", "space_group": "R-3m", "property": "Bader charges", "method": {"name": "r²SCAN, with Bader's analysis of the density", "program": "our DFT code", "known_error": "In our tests on over 100 crystals, our DFT code's and VASP's mean charges of an element differed by 0.01 e in the median, and by about 0.3 e at most, in perchlorates, where our DFT code's match a calculation with all the electrons."}, "notes": ["Sites are numbered by element in the order of the structure's list, and are given only where an element's atoms differ by 0.05 e or more.", "A Bader charge is not an oxidation state: in a salt it's usually smaller, and in an alloy it also counts how the atoms share the space.", "Our own script averages the atoms' charges, and gives any maximum of the density on a bond between two like atoms of a non-metal or metalloid to those atoms.", "Electrons between the atoms, as in an electride, count as an atom's unless the density has a maximum there."], "values": {"mean_charges_e": {"Ca": 1.27, "Ni": -0.26, "C": -1.0}, "charges_of_unlike_sites_e": {"Ni1": -0.66, "Ni2": -0.19}, "mean_basin_volumes_Å3": {"Ca": 12.6, "Ni": 14.5, "C": 8.7}}, "structure": {"cell": {"a": 5.116, "c": 20.705}, "sites": [["Ca", "3a", 0, 0, 0], ["Ca", "6c", 0, 0, 0.146], ["Ni", "3b", 0, 0, 0.5], ["Ni", "18h", 0.1637, 0.8363, 0.3943], ["C", "6c", 0, 0, 0.3307]], "relaxed_in": "r²SCAN", "starting_structure": "a calculated one, made by putting other elements into a structure from the Materials Project or the Crystallography Open Database and relaxing it with the learned potential PET-OMat"}, "ground_state": {"method": "r²SCAN", "program": "our DFT code", "energy_above_hull_meV_per_atom": 23, "magnetic_order": "none"}, "run_times": {"this_property": ["Our DFT code, r²SCAN single point with Bader charges (12 atoms, 675 k-points): 39 s on 4 vCPUs (AMD EPYC)."]}}